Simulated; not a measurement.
{"formula": "AuNpI5", "space_group": "C2/c", "property": "relaxed structure and formation energy", "method": {"name": "r²SCAN+rVV10", "program": "dft", "known_error": "On compounds of Pa to Cm in our tests, with or without rVV10, it missed over 50 measured formation enthalpies by 0.07 to 0.08 eV per atom and 147 volumes by 2.2% on average. Its competing phases and elements may have used any of our builds."}, "notes": ["A learned potential took the relaxation's first steps, and DFT finished it. No distortion of lower symmetry was looked for, except any that an order of spins or orbitals brings, so the crystal may be unstable against one.", "The values with spin–orbit coupling rest on a further run, with no atom moved and the spins started along c. All the others leave it out. With Pa to Cm we haven't tested the coupling's effect on the formation energy against measurement, and it can differ much between functionals and between programs.", "In our tests the cohesive energies of 22 transition metals missed by 0.4 eV per atom on average, and a compound carries its elements' errors in proportion.", "In our tests the cohesive energies of Th to Cm missed by up to 1 eV per atom.", "A label such as I1 counts that element's sites, in the structure's order.", "The formation energy is relative to fcc Au, α-Np and solid I₂.", "Our list of phases has no other structure of this formula, so none was compared.", "A partly filled 5f shell has several states in r²SCAN, and a calculation can end in one that is up to 0.1 eV per atom above the lowest, with another gap and another ranking of the magnetic orders.", "The moments on neptunium are the spins alone, without the orbital moment, which opposes the spin and is usually as large or larger. The real moments on neptunium, and their order, may be quite different, or they may vanish.", "Neptunium has no stable isotope, so this crystal is radioactive.", "Its gap is called direct or indirect in the zone of the magnetic cell, which is twice as large as the crystal's primitive cell and folds its bands. r²SCAN puts the filled 5f levels of neptunium too high and the empty ones too low, so the real gap may be much wider than r²SCAN's, as it was by 1.5 to 2 eV in our tests of three dioxides.", "r²SCAN+rVV10 can choose the wrong magnetic order, or give one to a crystal that really has none."], "caution": "Some of these results are doubtful; see the notes after them.", "structure": {"cell": {"a": 11.463, "b": 10.174, "c": 11.21, "beta": 117.37}, "sites": [["Au", "4e", 0, 0.5833, 0.25], ["Np", "4c", 0.25, 0.25, 0], ["I", "4e", 0, 0.8512, 0.25], ["I", "8f", 0.1201, 0.1981, 0.1653], ["I", "8f", 0.1722, 0.4641, 0.4737]], "relaxed_in": "r²SCAN+rVV10", "before_relaxation": {"source": "a calculated one from the Alexandria database", "space_group": "C2/c", "cell": {"a": 12.013, "b": 11.232, "c": 11.426, "beta": 119.02}, "sites": [["Au", "4e", 0, 0.6073, 0.25], ["Np", "4c", 0.25, 0.25, 0], ["I", "4e", 0, 0.8494, 0.25], ["I", "8f", 0.1299, 0.2109, 0.1661], ["I", "8f", 0.1731, 0.4894, 0.4666]]}}, "values": {"formation_energy_eV_per_atom": -0.747, "energy_above_hull_meV_per_atom": 86, "cohesive_energy_eV_per_atom": 3.03, "band_gap_eV": 0.82, "gap_is_direct": false, "least_direct_gap_eV": 0.84, "density_g_per_cm3": 6.11, "volume_Å3_per_atom": 41.46, "magnetic_order": "antiferromagnetic", "kind_of_order_is_decided_in_this_method": true, "net_moment_μB_per_formula_unit": 0.0, "formation_energy_with_spin_orbit_eV_per_atom": -0.729, "band_gap_with_spin_orbit_eV": 0.77, "dimensions_of_bonding": 1, "is_polar": false, "nearest_neighbours_Å": {"Au–I": 2.66, "Np–I": 2.91}, "neighbours": {"Au": "3 I (2 at 2.66 and 1 at 2.73 Å) and 2 Np at 3.40 Å [AuI₃ trigonal plane]", "Np": "6 I (2 at 2.91, 2 at 3.02 and 2 at 3.12 Å) and 2 Au at 3.40 Å [NpI₆ octahedron, angles 83 to 97°]", "I1": "1 Au at 2.73 Å and 2 Np at 3.12 Å", "I2": "1 Np at 2.91 Å", "I3": "1 Au at 2.66 Å and 1 Np at 3.02 Å"}, "lowest_mixture_of_other_formulas": [{"formula": "NpI3", "space_group": "Cmcm", "share_of_atoms": 0.571, "formation_energy_eV_per_atom": -1.425, "structure_is_from": "the Materials Project"}, {"formula": "AuI3", "space_group": "P2_1/c", "share_of_atoms": 0.381, "formation_energy_eV_per_atom": -0.049, "structure_is_by_analogy": true}, {"formula": "Au", "share_of_atoms": 0.048}], "energy_above_that_mixture_meV_per_atom": 86}, "notes_on_the_results": {"notes": ["The hull is built from a list of measured and predicted phases of these elements, in the same method. Most of those were relaxed by a learned potential and then loosely by DFT, which in a few left the potential's cell as it was. Where a further search of such a phase's structure and magnetic order ended lower and lowers the hull, that result counts.", "Through its 3 I, Au shares edges with 2 Np. Through its 6 I, Np shares edges with 2 Au, and corners with 2 Np (Np–I–Np 141°).", "The strongest bonds, judged by their lengths, form chains, and the shortest contact between those is I–I at 3.99 Å.", "Spin–orbit coupling changes the gap by at most a third, and on average narrows the direct gaps by under a third of the least one, so the bands are taken not to be inverted by it. Its band edges weren't searched for again with spin–orbit coupling, so its gap with that may be too wide."]}, "run_times": {"relaxation_and_ground_state": ["The learned potential PET-OMat, first guess at the structure, which DFT may not use (14 atoms): 17 s on 4 vCPUs (AMD EPYC).", "r²SCAN+rVV10 single point, 19 runs (spin-polarised): from 84 s (14 atoms, 36 k-points, light settings) to 22 min (28 atoms, 24 k-points, light settings) on 16 vCPUs, summing to 2.2 h.", "r²SCAN+rVV10 relaxation, with its SCF unconverged (14 atoms, 32 k-points, spin-polarised): 4.0 min on 16 vCPUs (Intel Xeon).", "r²SCAN+rVV10 relaxation, 5 runs (spin-polarised): from 6.0 min (14 atoms, 72 k-points, 2 steps) to 58 min (14 atoms, 32 k-points, 14 steps) on 16 vCPUs (Intel Xeon), summing to 1.8 h.", "r²SCAN+rVV10 single point with band energies, 4 runs (28 atoms, spin-polarised): from 14 min (36 k-points, bands at 30 k-points) to 30 min (36 k-points, bands at 45 k-points) on 16 vCPUs (Intel Xeon), summing to 87 min.", "r²SCAN+rVV10+SOC single point with band energies (28 atoms, 18 k-points, bands at 11 k-points): 2.0 h on 16 vCPUs (Intel Xeon).", "Together these used 120 vCPU-hours."]}}